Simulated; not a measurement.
{"formula": "Na2CaPbO4", "space_group": "P2/m", "property": "effective masses", "method": {"name": "r²SCAN without spin–orbit coupling or phonons, as the bare bands' conductivity masses, averaged over each edge's carriers at 300 K", "program": "The DFT code and BoltzTraP2 26.3.1", "known_error": "We have no test on bands as narrow as its holes', whose masses depend strongly on the functional, and whose real carriers often hop as small polarons, while in our tests the electrons' masses of 12 semiconductors were 8% off HSE06's."}, "notes": ["A carrier's mass is the harmonic mean over directions.", "The distance to the next band is the least at one k-point, among the states within 0.1 eV of the edge.", "Coordinates of k are in the reciprocal axes of the conventional cell.", "The remaining notes are on the crystal's structure and ground state.", "The gap in r²SCAN is typically 20 to 30% too narrow, by our tests."], "caution": "Some of these results are doubtful; see the notes after them.", "values": {"electron_mass_mₑ": 0.36, "electron_masses_by_direction_mₑ": {"at 6° from a": 0.32, "along b": 0.35, "at 6° from the normal to the ab plane": 0.42}, "electron_density_of_states_mass_mₑ": 0.35, "effective_density_of_conduction_states_at_300_K_per_cm3": 5.2e+18, "conduction_bottom_at": "Γ", "distance_to_the_next_conduction_band_eV": 4.34, "hole_mass_mₑ": 3.6, "hole_masses_by_direction_mₑ": {"at 18° from the normal to the bc plane": 2.4, "along b": 3.0, "at 18° from c": 14}, "hole_density_of_states_mass_mₑ": 8.4, "effective_density_of_valence_states_at_300_K_per_cm3": 6.1e+20, "valence_top_at": "zone-boundary point k = (0.5, 0, −0.5)", "distance_to_the_next_valence_band_eV": 0.0}, "structure": {"cell": {"a": 5.785, "b": 3.371, "c": 5.824, "beta": 109.18}, "sites": [["Na", "1a", 0, 0, 0], ["Na", "1e", 0.5, 0.5, 0], ["Ca", "1f", 0, 0.5, 0.5], ["Pb", "1g", 0.5, 0, 0.5], ["O", "2m", 0.2627, 0, 0.7151], ["O", "2n", 0.2694, 0.5, 0.2732]], "relaxed_in": "r²SCAN", "starting_structure": "a calculated one from the Alexandria database"}, "ground_state": {"method": "r²SCAN", "program": "dft", "energy_above_hull_meV_per_atom": 23, "magnetic_order": "none"}, "notes_on_the_results": {"notes": ["HSE06 puts the valence top at zone-boundary point k = (0.5, 0.5, −0.5), so the holes' masses may differ from these."]}, "run_times": {"this_property": ["r²SCAN single point with band energies, 2 runs (8 atoms, 80 k-points): 9 s (bands at 1 k-point) and 14 s (bands at 134 k-points) on 4 vCPUs (Intel Xeon).", "r²SCAN single point with band energies, 4 runs (8 atoms, 80 k-points): from 6 s (bands at 320 k-points) to 9 s (bands at 294 k-points) on 16 vCPUs (Intel Xeon), summing to 31 s.", "BoltzTraP2, band interpolation and Boltzmann transport (8 atoms, 6 bands, 651 irreducible k-points): 8 s on 4 vCPUs (AMD EPYC).", "Together these used 10 vCPU-minutes."]}}